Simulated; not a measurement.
{"formula": "Mo3Te2Se4", "space_group": "P-6m2", "property": "refractive index and optical absorption", "method": {"name": "r²SCAN+rVV10 by independent particles, moved to HSE06's gap, without excitons, local fields, phonons or spin–orbit coupling", "program": "dft", "known_error": "In our tests on 54 crystals with direct gaps over 1.2 eV, it missed the refractive index measured below the gap by 3% on average, while Abbe numbers were about a quarter too high, and absorption near the edge was often only half the measured."}, "notes": ["Local fields would lower the index and the absorption most for light polarised perpendicular to its layers. In our tests on four layered semiconductors, that index less the one within the layers was 0.2 to 0.6 too high, so a large birefringence may be half the real one, and a small one many times too small or of the wrong sign. If p, d or f levels of Te form a band edge, spin–orbit coupling mixes them, which can brighten a weak or forbidden transition, though not one that parity forbids, and can shrink the spread between polarisations.", "The remaining notes are on the crystal's structure and ground state.", "Without spin–orbit coupling, a narrow gap in r²SCAN+rVV10 of a compound of Sb, Te, Hg or Tl can be too wide as well as too narrow."], "caution": "Some of these results are doubtful; see the notes after them.", "structure": {"cell": {"a": 3.379, "c": 20.831}, "sites": [["Mo", "1a", 0, 0, 0], ["Mo", "2h", "1/3", "2/3", 0.3294], ["Te", "2h", "1/3", "2/3", 0.0892], ["Se", "2g", 0, 0, 0.251], ["Se", "2g", 0, 0, 0.4078]], "relaxed_in": "r²SCAN+rVV10", "starting_structure": "a calculated one from the Alexandria database"}, "values": {"refractive_index_at_long_wavelengths": 3.72, "electronic_permittivity": 13.8, "refractive_index_at_589_nm": 4.22, "refractive_index_at_589_nm_by_polarisation": {"across c": 4.51, "along c": 3.65}, "birefringence_at_long_wavelengths": 0.832, "birefringence_at_589_nm": 0.86, "abbe_number": null, "onset_of_direct_absorption_at_1_per_μm_eV": 1.5, "onset_above_band_gap_eV": 0.62, "onset_of_direct_absorption_at_10_per_μm_eV": 1.63, "direct_absorption_at_589_nm_per_μm": 25, "efficiency_of_an_ideal_solar_cell_0.5_μm_thick_by_direct_absorption_percent": 16.9}, "ground_state": {"method": "r²SCAN+rVV10", "program": "dft", "energy_above_hull_meV_per_atom": 37, "magnetic_order": "none"}, "notes_on_the_results": {"notes": ["Every transition is moved up by 0.28 eV, which makes the least direct gap 0.97 eV, as in HSE06. The band gap in HSE06 is 0.88 eV, and without phonons nothing is absorbed between the two.", "The transition across r²SCAN+rVV10's least direct gap, at H, is weak: its Kane energy 2|p|²/m is 0.02 eV, as a mean over polarisations (0.03 across c and 0.00 along c). That is summed over the 2 transitions within about 0.03 eV of the lowest. The first transition at that point whose mean Kane energy is 1 eV or more lies 0.68 eV higher.", "Direct absorption that is under 1 per μm, but can still matter in a thick piece, begins at the least direct gap of 0.97 eV.", "Some polarisation reaches 1 per μm at 1.50 eV, and at 1.79 eV all of them do, a spread of 0.29 eV. By axis, it is first reached at 1.50 eV across c and 1.79 eV along c.", "Up to 8 eV, the mean ε₂, smoothed by 0.1 eV, has peaks of 17 at 2.9 eV and 16 at 4.9 eV.", "Light of 589 nm lies above the direct gap, so the index there is the real part of a complex one, which we haven't tested and which can change fast with the wavelength. The mean index rises by 0.2721 from 656 to 486 nm, for an Abbe number of 11.8, which doesn't count, since the crystal absorbs at or near those wavelengths.", "Sunlight (AM1.5G) offers 52.1 mA/cm² above the band gap of 0.88 eV, of which a film 500 nm thick on a mirror, with no reflection at its front, absorbs 31.4 by direct transitions. With only the radiative loss of a perfect absorber with that gap, a film's efficiency would be 16.9%.", "Spin–orbit coupling, which is left out, narrows the least direct gap by 0.19 eV, and may move the onsets by as much.", "The onsets share the error of HSE06's gap. In our tests on 27 semiconductors to which it gave under 1 eV, HSE06 missed the measured gap by 0.2 eV on average."]}, "run_times": {"this_property": ["HSE06 single point with band energies (9 atoms, 128 k-points, bands at 3 k-points): 46 s on 16 vCPUs (AMD EPYC).", "HSE06 single point (9 atoms, 128 k-points): 57 s on 16 vCPUs (AMD EPYC).", "r²SCAN+rVV10 single point with independent-particle optics, 2 runs (9 atoms, 242 k-points): 45 s (1 k-point for the optics, 29 empty bands) and 8.8 min (54 empty bands, k·p interpolation between the k-points) on 4 vCPUs (AMD EPYC).", "Together these used 66 vCPU-minutes."]}}